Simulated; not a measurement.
{"formula": "Tl2US2F2", "space_group": "C2/m", "property": "magnetic ground state among collinear orders", "method": {"name": "r²SCAN+rVV10", "program": "dft", "known_error": "On compounds of Ce, Yb and the actinides in our tests, it told rightly whether a magnet has a net moment or is an antiferromagnet in 29 of 41, and gave moments to 30 of 43 that have no magnetic order. Its competing phases and elements may have used any of our builds. Put on one zero, their energies agreed within 0.13 meV per atom in nine of ten, but about one magnetic run in fifty ended in another state."}, "notes": ["The moments are spins alone, and a site's is that within a sphere whose radius is about 0.4 of its atom's shortest bond.", "The values with spin–orbit coupling rest on a further run, with no atom moved and the spins started along c. All the others leave it out. A small change in an actinide's spin doesn't show that the coupling matters little.", "A partly filled 5f shell has several states in r²SCAN, and a calculation can end in one that is up to 0.1 eV per atom above the lowest, with another gap and another ranking of the magnetic orders. An order of the 5f electrons can distort a crystal far more here than it really does: in our tests it strained a cubic one by 3.5%.", "The moments on uranium are the spins alone, without the orbital moment, which opposes the spin and is usually as large or larger. The real moments on uranium, and their order, may be quite different, or they may vanish.", "r²SCAN puts the filled 5f levels of uranium too high and the empty ones too low, so the real gap may be much wider than r²SCAN's.", "With spin–orbit coupling a gap in r²SCAN+rVV10 is usually too narrow, so it needn't be nearer the real one than the gap without."], "caution": "Some of these results are doubtful; see the notes after them.", "structure": {"cell": {"a": 11.393, "b": 5.458, "c": 5.406, "beta": 92.76}, "sites": [["Tl", "4i", 0.3407, 0, 0.4304], ["U", "2a", 0, 0, 0], ["S", "2b", 0, 0.5, 0], ["S", "2c", 0, 0, 0.5], ["F", "4i", 0.1846, 0, 0.0135]], "relaxed_in": "r²SCAN+rVV10", "starting_structure": "a calculated one from the Alexandria database"}, "values": {"magnetic_order": "ferromagnetic", "kind_of_order_is_decided_in_this_method": false, "net_moment_μB_per_formula_unit": 2.0, "magnetisation_T": 0.14, "site_moments_μB": {"U": 1.56}, "with_spin_orbit": {"sizes_of_spin_moments_μB": {"U": 1.43}, "net_spin_moment_μB_per_formula_unit": 1.86}, "without_it_on_the_same_k_points": {"sizes_of_spin_moments_μB": {"U": 1.56}, "net_spin_moment_μB_per_formula_unit": 2.0}}, "ground_state": {"method": "r²SCAN+rVV10", "program": "dft", "energy_above_hull_meV_per_atom": 110}, "notes_on_the_results": {"notes": ["By their coarse meshes of k-points, the list's energies can be several meV off.", "The runs in the list of orders had another structure, spin state or filling of the orbitals than the ground state, so their energies don't measure the coupling of its spins.", "The crystal's relaxation began in space group I4/mmm with 7 atoms in the primitive cell, and didn't keep that symmetry.", "The magnetic order is undecided, since an order that lay near or below parallel spins in rougher runs has no final run on this structure. The values are for the lowest that has one. The pairs that S bridges at over 140° are U–S–U at 5.41 Å (180°) and 5.46 Å (180°).", "This is the lowest state found from 12 collinear starts. The list's distances and energies, per U, are from rougher runs with fewer k-points, on one structure from earlier in the search, far from the final one. With the two compared states relaxed and with the full k-points, the best other state lies 1.2 meV per U higher. In the list, the states at −0.3 and 0 are metals.", "Parallel spins gain 557 meV per U by a distortion that changes the crystal's symmetry, to which an opposed order led. Much of that gain may come from another filling of the f orbitals, and not from the atoms' moves.", "Another order, which lay 1.0 meV per U below parallel spins in the rougher runs, has no final run on this state's structure. So their lead may be smaller."]}}